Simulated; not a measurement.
{"formula": "ThNi2Ge2", "space_group": "I4/mmm", "property": "electric field gradients and quadrupole couplings", "method": {"name": "r²SCAN", "program": "our DFT code", "known_error": "In our tests on 74 crystals, 83 quadrupole couplings of various elements lay typically 10% from the measured ones, and within 25% four times in five, though small ones can be far off."}, "notes": ["The gradients are for atoms at rest. Vzz is the tensor's principal value of largest size. A coupling is the size of eQVzz/h, for the isotope's tabulated quadrupole moment Q (Stone, IAEA, INDC(NDS)-0833, 2021).", "Spin–orbit coupling is left out, which can move the gradients at and beside Th. In our tests it moved some heavy elements' by next to nothing, and Bi's in Bi₂Se₃ by over half.", "The gradient at Ni is less sure than the known error says. In our repeats of gradients over 0.3 × 10²¹ V/m² that passed our other checks, our DFT code's and VASP's sizes differed by over a quarter at 17 of 48 sites of Ni and 12 of 44 of Ir, against 4% of all others.", "We haven't compared a gradient at Th with measurement, so the known error doesn't cover it.", "The remaining notes are on the crystal's structure and ground state.", "A real form can lie above another if it is made at high pressure or temperature. DFT can also misrank two forms, as r²SCAN puts rutile above anatase, and hcp Co above bcc."], "caution": "Some of these results are doubtful; see the notes after them.", "values": {"sites": {"Th": {"Vzz_1e21_V_per_m2": -4.02, "asymmetry": 0.0, "isotope": "229Th", "quadrupole_coupling_size_MHz": 302, "highest_NQR_line_MHz": 90.7}, "Ni": {"Vzz_1e21_V_per_m2": 0.6, "asymmetry": 0.0, "isotope": "61Ni", "quadrupole_coupling_size_MHz": 2.35, "highest_NQR_line_MHz": 1.18}, "Ge": {"Vzz_1e21_V_per_m2": 8.3, "asymmetry": 0.0, "Vzz_axis": "along c (towards a neighbouring Ge)", "isotope": "73Ge", "quadrupole_coupling_size_MHz": 39.3, "highest_NQR_line_MHz": 6.56}}}, "structure": {"cell": {"a": 4.167, "c": 9.649}, "sites": [["Th", "2a", 0, 0, 0], ["Ni", "4d", 0, 0.5, 0.25], ["Ge", "4e", 0, 0, 0.3667]], "relaxed_in": "r²SCAN", "starting_structure": "a calculated one from the Materials Project"}, "ground_state": {"method": "r²SCAN", "program": "our DFT code", "energy_above_hull_meV_per_atom": 21, "magnetic_order": "none"}, "notes_on_the_results": {"notes": ["By Löwdin's projections, Ge's p orbital along the axis of Vzz holds 0.93 electrons, and the two across it 1.10 each on average. These counts move charge from anions to cations, so they compare only between sites with like neighbours, and to about 0.03 electron. So small an imbalance says little about the gradient.", "At Th and Ni, a coarser mesh of k-points may change the gradient by up to a quarter, or by 0.04 × 10²¹ V/m² where it is small.", "The remaining notes are on the crystal's structure and ground state.", "The crystal lies 21 meV per atom above another structure of this formula, one built by analogy with a form of ThPt₂Ge₂, in space group P4/nmm."]}, "run_times": {"this_property": ["Our DFT code, r²SCAN single point with electric field gradients, 2 runs (5 atoms): 9 s (2,304 k-points) and 14 s (4,800 k-points) on 4 vCPUs (AMD EPYC).", "Our DFT code, r²SCAN single point (5 atoms, 1,125 k-points): 10 s on 4 vCPUs (AMD EPYC).", "Together these used 2.2 vCPU-minutes."]}}